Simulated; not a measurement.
{"title": "Co-reactant's ligand exchange, on α-cristobalite SiO₂(101) with 4.9 single silanols per nm²: first SiMe₂(NMe₂)₂ binds at O–H and loses NMe₂ as HNMe₂; and in this step iPrOH replaces the grafted group's NMe₂ with OiPr, releasing HNMe₂", "sort": "co-reactant's ligand exchange", "process": "Steps of this sort occur in a co-reactant's half-cycle of atomic layer deposition. These molecules and this surface are one of many combinations that were calculated for comparison, and need not be a working process.", "equation": "O–SiMe₂(NMe₂)* + iPrOH → O–SiMe₂(OiPr)* + HNMe₂", "notation": "A star marks what is bound to the surface. The atoms before a grafted atom count the surface's hydrogens that its ligands have taken, and it may be bonded to more. Me is methyl and NMe₂ is dimethylamido.", "surface": "α-cristobalite SiO₂(101) with 4.9 single silanols per nm², carrying the product of O–H* + SiMe₂(NMe₂)₂ → O–SiMe₂(NMe₂)* + HNMe₂. Its Si atom is bonded to one O of the face's own", "molecules": ["SiMe₂(NMe₂)₂, bis(dimethylamino)dimethylsilane", "iPrOH, isopropanol", "HNMe₂, dimethylamine"], "series": [{"series": "on α-cristobalite SiO₂(101) with 4.9 single silanols per nm²: first a precursor of Si binds at O–H and loses NMe₂ as HNMe₂; and in this step iPrOH replaces the grafted group's NMe₂ with OiPr, releasing HNMe₂", "what_changes": "the rest of the precursor", "here": "SiMe₂(NMe₂)₂"}, {"series": "on α-cristobalite SiO₂(101) with 4.9 single silanols per nm²: first SiMe₂(NMe₂)₂ binds at O–H and loses NMe₂ as HNMe₂; and in this step HY replaces the grafted group's NMe₂ with Y, releasing HNMe₂", "what_changes": "the molecule HY", "here": "iPrOH"}], "method": {"slab": "The slab was cut from the bulk crystal, with two sheets of tetrahedra. Its lowest layers are held at the bulk's places, and their cut bonds are capped with H. Its top was annealed with the learned potential PET-MAD-S 1.6, and r²SCAN+rVV10 then chose among several forms. The cell has r²SCAN+rVV10's own lattice constants. For this record DFT relaxed all but the 40 held atoms of the slab's 129 (Si₃₃C₄H₂₇NO₆₄), in a periodic cell of 12.86 by 12.86 Å at 99° (1.63 nm²) that is 30 Å high.", "dft": "Plane-wave PAW DFT in our DFT code, with a cutoff of 540 eV (around which the plane waves fade out), the Γ point alone, Gaussian smearing of 0.01 eV and a dipole correction. Each gas is one molecule in a box, at the same cutoff. Structures were converged on r²SCAN+rVV10's own forces, to 0.03 eV/Å unless a doubt says otherwise, by our optimiser, in which a learned potential only chooses the next point. Each energy is then a single point with a search for lower electronic states, magnetic ones included. The values in HSE06-D3(BJ), rev-vdW-DF2, RPBE and ωB97M-V are such single points on r²SCAN+rVV10's structures, and not those methods' own minima or saddles. RPBE has no dispersion term, so can put a state that dispersion binds, as it does a large adsorbed molecule, far too high.", "search": "Paths were searched with the potential PET-MAD (PET-MAD-S 1.6, learned from r²SCAN without spin), with D3(BJ) added. From 3 choices of reacting atoms it relaxed 216 poses with the bonds half made, tried to climb from 32 of them to saddles, and drove the bonds from 20 other starts, and found 39 paths, repeats included. The choices were of these sorts: at the grafted Si, with the molecule's hydrogen going straight to the NMe₂; at the grafted Si, with the molecule's proton passed on by an OH bonded to one Si. A second learned potential made 157 further searches for saddles and relaxed 200 poses of the adsorbed gas. The path that is given began as the second potential's proposal. 8 of the lowest paths were then tried in DFT. The record gives one that runs downhill from the gas if there is one, and otherwise the lowest, preferring those without side reactions. Each saddle has a negative curvature in DFT, and was followed down on both sides. A lower path, or another reaction altogether, may exist. Any barrier between the gas and the path's start wasn't searched for in DFT.", "clusters": "A value “on a cluster” is the slab's in ωB97M-V, plus the named method's less ωB97M-V's on C7H25NO3Si2, which is cut from each structure around the reacting atoms, with H on its 4 cut bonds. A gas is its own cluster. Those runs are our DFT code's, all-electron and scalar-relativistic, with the functionals in x2c-TZVPPall with added diffuse functions, and with no counterpoise correction. CCSD(T) is on restricted Hartree–Fock orbitals, with a frozen core and frozen natural orbitals, in x2c-TZVPPall, and MP2 adds the step to x2c-QZVPPall with diffuse functions, without extrapolating. Whatever the cluster leaves out, such as most of a molecule's binding by dispersion, stays the hybrid's. As a test of the cut, the change from r²SCAN+rVV10 to ωB97M-V in the barrier differs by 0.12 eV between cluster and slab, or 9% of that value.", "zero_point_terms": "They are harmonic, from the vibrations of 13 atoms at and around the reacting bonds, with all the others held. Each is for r²SCAN+rVV10's own states, and needn't suit a method whose value is between others. None is given for a value whose free molecule isn't wholly among those atoms.", "warnings": "The optimiser's points go through the program's interface for dynamics, which can warn of a trajectory's energy whenever the search jumps to an unrelated structure. A real change of electronic state at a given structure shows against its single point, and is then listed as a doubt."}, "known_errors": ["This sort of step missed our check against measurements. Against 4 measured apparent activation energies, of silanes with silica's OH and of water with Al–CH₃, with zero-point terms added, r²SCAN+rVV10 was off by 0.27 eV on average (31% of their mean size), and too low in 2. On the same structures the error was 0.26 eV (30%) in HSE06-D3(BJ), 0.28 eV (33%) in rev-vdW-DF2, 0.48 eV (56%) in RPBE. Of 5 differences over 0.3 eV between those cases, r²SCAN+rVV10 had the right sign in 3, and was off by 0.45 eV (55%) on average. One reference was measured in supercritical CO₂, and one is our slope through two measured rates. No barrier of a metal precursor, or on a nitride, was checked. As a rough test of energies, one molecule's ligand exchanges in r²SCAN+rVV10 released this share of a whole cycle's measured heat, which includes the film's condensation: 72% for Al₂O₃.", "In 97 random steps of this kind, searched with one potential, a second search with twice the tries found a path more than 0.1 eV lower, or one with no barrier, in 16, where barriers averaged 0.9 eV. Three slower ones hadn't ended, and neither search can find a mechanism that wasn't among its routes.", "On our structures, mostly of non-metals, VASP's single points repeated 133 of r²SCAN+rVV10's barriers to 0.008 eV on average (1% of their mean size), and 159 reaction energies to 0.012 eV (1%). A finer k-mesh moved such values by under 0.01 eV on average (under 1%), and by 0.17 eV at most.", "Energies are electronic ones, extrapolated to no smearing, with no zero-point, thermal or entropy terms and no spin–orbit coupling. They hold for this slab and coverage, and the slab's size wasn't varied for this case."], "doubts": ["Some of these results are doubtful; see the notes after them."], "reacting_bonds": {"site_and_mechanism": "at the grafted Si, with the molecule's proton passed on by an OH bonded to one Si", "bonds_to_form": ["Si112–O133", "H141–O106", "H109–N122"], "bonds_to_break": ["O133–H141", "O106–H109"], "bonds_free_to_break_or_stay": ["Si112–N122"]}, "outcome": "Two saddles were found on the path.", "values": [{"quantity": "barrier", "definition": "The energy of saddle 2 less that of the adsorbed complex. It's the path's largest rise from a minimum to a later saddle. The path itself starts 0.89 eV above the latter, and no barrier between those two was calculated.", "eV": {"r²SCAN+rVV10": 1.39, "CCSD(T) on a cluster": 1.41, "HSE06-D3(BJ)": 1.56, "rev-vdW-DF2": 1.34, "RPBE": 1.67, "ωB97M-V": 1.37}, "agreement": "The slab's 4 methods with dispersion span 0.22 eV, or 16% of r²SCAN+rVV10's value.", "zero_point_term_to_add_eV": {"r²SCAN+rVV10": -0.01}}, {"quantity": "saddle's energy from the gas", "definition": "The energy of saddle 2 less that of the reactants apart. It's negative where the saddle lies below the gas's level.", "eV": {"r²SCAN+rVV10": 0.45, "CCSD(T) on a cluster": 0.5, "HSE06-D3(BJ)": 0.61, "rev-vdW-DF2": 0.47, "RPBE": 1.48, "ωB97M-V": 0.46}, "agreement": "The slab's 4 methods with dispersion agree on the sign, and span 0.16 eV, or 36% of r²SCAN+rVV10's value. RPBE, without dispersion, has the same sign as r²SCAN+rVV10."}, {"quantity": "reverse barrier", "definition": "The energy of saddle 2 less that of the path's end. It's the largest such rise on the way back from the path's end.", "eV": {"r²SCAN+rVV10": 1.26, "CCSD(T) on a cluster": 1.36, "HSE06-D3(BJ)": 1.4, "rev-vdW-DF2": 1.17, "RPBE": 1.76, "ωB97M-V": 1.32}, "agreement": "The slab's 4 methods with dispersion span 0.23 eV, or 18% of r²SCAN+rVV10's value.", "zero_point_term_to_add_eV": {"r²SCAN+rVV10": -0.02}}, {"quantity": "adsorption energy", "definition": "The energy of the adsorbed complex less that of the reactants apart. It's negative where the gas binds, before it reacts. Only places near the reacting sites were searched.", "eV": {"r²SCAN+rVV10": -0.93, "CCSD(T) on a cluster": -0.91, "HSE06-D3(BJ)": -0.95, "rev-vdW-DF2": -0.87, "RPBE": -0.19, "ωB97M-V": -0.91}, "agreement": "The slab's 4 methods with dispersion agree on the sign, and span 0.08 eV, or 9% of r²SCAN+rVV10's value. RPBE, without dispersion, has the same sign as r²SCAN+rVV10."}, {"quantity": "reaction energy", "definition": "The energy of the products apart less that of the reactants apart. It's negative where the step releases energy. The surface after was relaxed from this path's end, and may not be in its lowest form.", "eV": {"r²SCAN+rVV10": -0.42, "CCSD(T) on a cluster": -0.45, "HSE06-D3(BJ)": -0.41, "rev-vdW-DF2": -0.36, "RPBE": -0.54, "ωB97M-V": -0.45}, "agreement": "The slab's 4 methods with dispersion agree on the sign, and span 0.09 eV, or 21% of r²SCAN+rVV10's value. RPBE, without dispersion, has the same sign as r²SCAN+rVV10."}, {"quantity": "reaction energy to the lowest product found", "definition": "The same equation's energy, to the lowest product of a separate search over sites and conformers, which a learned potential proposed and DFT relaxed. No path to that product was calculated. This case's series take this value. Its route or site, before it relaxed: at the grafted Si, with the molecule's hydrogen going straight to the NMe₂. In it Si112 is bonded to O105, O133, C117 and C113; O133 is bonded to C131 and Si112. It's the lower of the two in r²SCAN+rVV10, but in RPBE the product of the plain reaction energy lies lower.", "eV": {"r²SCAN+rVV10": -0.48, "HSE06-D3(BJ)": -0.45, "rev-vdW-DF2": -0.39, "RPBE": -0.41, "ωB97M-V": -0.51}, "agreement": "The slab's 4 methods with dispersion agree on the sign, and span 0.12 eV, or 25% of r²SCAN+rVV10's value. RPBE, without dispersion, has the same sign as r²SCAN+rVV10."}, {"quantity": "reaction energy before anything leaves", "definition": "The energy of the path's end less that of the reactants apart.", "eV": {"r²SCAN+rVV10": -0.81, "CCSD(T) on a cluster": -0.86, "HSE06-D3(BJ)": -0.79, "rev-vdW-DF2": -0.71, "RPBE": -0.28, "ωB97M-V": -0.86}, "agreement": "The slab's 4 methods with dispersion agree on the sign, and span 0.15 eV, or 19% of r²SCAN+rVV10's value. RPBE, without dispersion, has the same sign as r²SCAN+rVV10."}, {"quantity": "desorption energy of what leaves", "definition": "The energy of the products apart less that of the path's end. It includes the surface's relaxation afterwards, and no barrier to it was searched for.", "eV": {"r²SCAN+rVV10": 0.38, "CCSD(T) on a cluster": 0.41, "HSE06-D3(BJ)": 0.38, "rev-vdW-DF2": 0.34, "RPBE": -0.26, "ωB97M-V": 0.41}, "agreement": "The slab's 4 methods with dispersion agree on the sign, and span 0.07 eV, or 18% of r²SCAN+rVV10's value. RPBE, without dispersion, has the opposite sign to r²SCAN+rVV10."}], "notes": ["Where two minima follow each other on the path, the saddle between them wasn't located. They can differ in conformation or in bonding.", "No rate is given, since the barrier or the vibrations that were calculated don't support one."], "states": {"about": "All of these are r²SCAN+rVV10's, unless a key names another method. An atom's number is its place in the cell, and a bonded neighbour is any atom within about 1.3 times the sum of the covalent radii, which at a saddle can be a mere contact. Energies count from the surface before the step, with any arriving gas far away. An imaginary wavenumber is from DFT's curvature along a direction that the optimiser's model gave, so its size is a lower limit. Stiff vibrations are the harmonic ones above 1300 cm⁻¹, of the atoms around the reacting bonds alone. A slab's gap and edges are those of the whole thin slab at its k-points, surface states and underside included, so they aren't the material's own. Where a molecule has no bound empty level, its LUMO is a state of its box. The dipole is the whole cell's, and is positive where its positive end is on top.", "in_order": [{"state": "the surface before the step", "is": "a minimum", "lengths_Å": {"H109–N122": 3.5, "O106–H109": 0.97, "Si112–N122": 1.76}, "stiff_vibrations_per_cm": [3594], "bonded_neighbours_Å": {"O106": "H109 0.97, Si82 1.63", "H109": "O106 0.97", "Si112": "O105 1.64, N122 1.76, C113 1.85, C117 1.85", "N122": "C121 1.47, C123 1.47, Si112 1.76"}, "bader_charges_e": {"O106": -1.47, "H109": 0.63, "Si112": 3.11, "N122": -1.48}, "gap_eV": {"r²SCAN+rVV10": 5.12, "HSE06-D3(BJ)": 5.95}, "band_edges_from_the_vacuum_eV": {"r²SCAN+rVV10": {"highest_filled": -6.12, "lowest_empty": -1.0}, "HSE06-D3(BJ)": {"highest_filled": -6.81, "lowest_empty": -0.86}}, "dipole_e_Å": 0.48}, {"state": "the arriving gas", "is": "a molecule of C₃H₈O", "lengths_Å": {"O133–H141": 0.96}, "stiff_vibrations_per_cm": [1331, 3812], "bonded_neighbours_Å": {"O133": "H141 0.96, C131 1.43", "H141": "O133 0.96"}, "bader_charges_e": {"O133": -1.11, "H141": 0.55}, "homo_lumo_gap_eV": {"r²SCAN+rVV10": 6.31, "HSE06-D3(BJ)": 6.9}}, {"state": "the adsorbed complex", "is": "a minimum off the path, the lowest that was found with the gas whole, which may lie at another site", "energy_eV": -0.93, "lengths_Å": {"O133–H141": 0.98, "O133–H104": 1.71, "H141–O98": 1.81}, "stiff_vibrations_per_cm": [1407, 3389, 3603], "bonded_neighbours_Å": {"O98": "H102 1.03, Si74 1.62", "H104": "O100 0.99", "O133": "H141 0.98, C131 1.45", "H141": "O133 0.98"}, "bader_charges_e": {"O98": -1.51, "H104": 0.64, "O133": -1.19, "H141": 0.63, "sum over the atoms from the gas": 0.03}, "gap_eV": {"r²SCAN+rVV10": 5.22, "HSE06-D3(BJ)": 5.97}, "dipole_e_Å": 0.7}, {"state": "the path's start", "is": "a minimum", "energy_eV": -0.04, "lengths_Å": {"Si112–O133": 5.08, "H141–O106": 4.75, "H109–N122": 1.75, "O133–H141": 0.97, "O106–H109": 1.01, "Si112–N122": 1.77}}, {"state": "saddle 1", "is": "a saddle", "energy_eV": 0.07, "lengths_Å": {"Si112–O133": 5.01, "H141–O106": 4.92, "H109–N122": 1.23, "O133–H141": 0.97, "O106–H109": 1.28, "Si112–N122": 1.82}, "angles_deg": {"H141–O133–Si112": 142, "N122–Si112–O133": 61, "O133–H141–O106": 57, "H109–O106–H141": 83, "O106–H109–N122": 164, "Si112–N122–H109": 120}, "imaginary_wavenumber_per_cm": 519, "stiff_vibrations_per_cm": [1409, 1532, 1552, 3682], "bonded_neighbours_Å": {"O106": "Si82 1.59", "H109": "N122 1.23", "Si112": "O105 1.64, N122 1.82, C113 1.85, C117 1.85", "N122": "H109 1.23, C123 1.48, C121 1.49, Si112 1.82", "O133": "H141 0.97, C131 1.43", "H141": "O133 0.97"}, "bader_charges_e": {"O106": -1.55, "H109": 0.57, "Si112": 3.09, "N122": -1.42, "O133": -1.14, "H141": 0.58}, "gap_eV": {"r²SCAN+rVV10": 5.31, "HSE06-D3(BJ)": 6.27}, "dipole_e_Å": 0.73}, {"state": "intermediate 1", "is": "a minimum", "energy_eV": 0.06, "lengths_Å": {"Si112–O133": 4.9, "H141–O106": 4.89, "H109–N122": 1.11, "O133–H141": 0.97, "O106–H109": 1.51, "Si112–N122": 1.85}}, {"state": "intermediate 2", "is": "a minimum", "energy_eV": -0.3, "lengths_Å": {"Si112–O133": 4.46, "H141–O106": 1.66, "H109–N122": 1.05, "O133–H141": 0.99, "O106–H109": 3.28, "Si112–N122": 1.85}}, {"state": "saddle 2", "is": "a saddle", "energy_eV": 0.45, "lengths_Å": {"Si112–O133": 2.27, "H141–O106": 1.45, "H109–N122": 1.03, "O133–H141": 1.05, "O106–H109": 3.31, "Si112–N122": 1.97}, "angles_deg": {"H141–O133–Si112": 108, "N122–Si112–O133": 73, "O133–H141–O106": 174, "H109–O106–H141": 45, "O106–H109–N122": 131, "Si112–N122–H109": 107}, "imaginary_wavenumber_per_cm": 104, "stiff_vibrations_per_cm": [1377, 1435, 1567, 2224, 3256], "bonded_neighbours_Å": {"O106": "Si82 1.59", "H109": "N122 1.03", "Si112": "O105 1.67, O133 2.27, C117 1.87, C113 1.87, N122 1.97", "N122": "H109 1.03, C121 1.48, C123 1.49, Si112 1.97", "O133": "H141 1.05, C131 1.45, Si112 2.27", "H141": "O133 1.05"}, "bader_charges_e": {"O106": -1.58, "H109": 0.47, "Si112": 3.04, "N122": -1.28, "O133": -1.23, "H141": 0.65}, "gap_eV": {"r²SCAN+rVV10": 5.6, "HSE06-D3(BJ)": 6.36}, "dipole_e_Å": 0.89}, {"state": "the path's end", "is": "a minimum", "energy_eV": -0.81, "lengths_Å": {"Si112–O133": 1.66, "H141–O106": 0.97, "H109–N122": 1.01, "O133–H141": 3.18, "O106–H109": 6.23, "Si112–N122": 5.65}, "stiff_vibrations_per_cm": [1471, 3520, 3693], "bonded_neighbours_Å": {"O106": "H141 0.97, Si82 1.63", "H109": "N122 1.01", "Si112": "O105 1.63, O133 1.66, C117 1.85, C113 1.85", "N122": "H109 1.01, C121 1.45, C123 1.45", "O133": "C131 1.45, Si112 1.66", "H141": "O106 0.97"}, "bader_charges_e": {"O106": -1.46, "H109": 0.35, "Si112": 3.15, "N122": -1.04, "O133": -1.4, "H141": 0.63}, "gap_eV": {"r²SCAN+rVV10": 3.95, "HSE06-D3(BJ)": 4.86}, "dipole_e_Å": 0.42}, {"state": "the surface after the step", "is": "a minimum", "lengths_Å": {"Si112–O133": 1.66, "H141–O106": 0.97, "O133–H141": 3.24}, "stiff_vibrations_per_cm": [3713], "bonded_neighbours_Å": {"O106": "H141 0.97, Si82 1.63", "Si112": "O105 1.63, O133 1.66, C117 1.85, C113 1.85", "O133": "C131 1.45, Si112 1.66", "H141": "O106 0.97"}, "bader_charges_e": {"O106": -1.46, "Si112": 3.15, "O133": -1.4, "H141": 0.63}, "gap_eV": {"r²SCAN+rVV10": 5.91, "HSE06-D3(BJ)": 6.77}, "band_edges_from_the_vacuum_eV": {"r²SCAN+rVV10": {"highest_filled": -6.83, "lowest_empty": -0.92}, "HSE06-D3(BJ)": {"highest_filled": -7.57, "lowest_empty": -0.79}}, "dipole_e_Å": 0.54}, {"state": "the leaving gas", "is": "a molecule of C₂H₇N", "lengths_Å": {"H109–N122": 1.01}, "stiff_vibrations_per_cm": [1477, 3514], "bonded_neighbours_Å": {"H109": "N122 1.01", "N122": "H109 1.01, C123 1.45, C121 1.45"}, "bader_charges_e": {"H109": 0.34, "N122": -1.03}, "homo_lumo_gap_eV": {"r²SCAN+rVV10": 5.15, "HSE06-D3(BJ)": 5.6}}]}, "structures": {"about": "Positions in Å of the reacting groups and the atoms that hold them, with the vacuum along +z. The slab is periodic in its plane, so two bonded atoms may be printed a cell apart. The minima and saddles are r²SCAN+rVV10's.", "the path's start": "Si82 3.43 2.63 12.77; O105 6.86 -0.67 14.41; O106 3.20 1.82 14.16; H109 3.99 1.45 14.68; Si112 6.71 0.34 15.71; C113 7.65 1.92 15.47; C117 7.32 -0.63 17.17; C121 4.81 2.00 16.75; N122 5.01 0.79 15.94; C123 4.19 -0.31 16.48; H124 5.25 2.87 16.26; H125 5.24 1.90 17.76; H126 3.74 2.19 16.86; H127 4.39 -1.24 15.94; H128 3.13 -0.08 16.37; H129 4.39 -0.47 17.55; C130 4.78 6.60 17.49; C131 5.80 5.67 16.85; C132 7.18 6.31 16.76; O133 5.35 5.24 15.56; H134 4.66 7.51 16.89; H135 3.80 6.11 17.55; H136 5.09 6.89 18.49; H137 5.87 4.75 17.44; H138 7.86 5.65 16.22; H139 7.12 7.26 16.22; H140 7.58 6.51 17.75; H141 5.20 6.03 15.03", "saddle 1": "Si82 3.40 2.56 12.79; O105 6.79 -0.60 14.40; O106 3.22 1.66 14.09; H109 4.16 1.24 14.86; Si112 6.59 0.48 15.63; C113 7.44 2.09 15.32; C117 7.15 -0.37 17.18; C121 4.64 2.11 16.67; N122 4.82 0.89 15.83; C123 4.06 -0.24 16.43; H124 5.01 2.98 16.13; H125 5.15 2.01 17.63; H126 3.57 2.24 16.84; H127 4.28 -1.16 15.89; H128 3.00 -0.03 16.34; H129 4.32 -0.35 17.48; C130 4.88 6.79 17.58; C131 5.79 5.76 16.92; C132 7.20 6.29 16.72; O133 5.23 5.30 15.69; H134 4.79 7.67 16.93; H135 3.88 6.38 17.73; H136 5.28 7.12 18.54; H137 5.83 4.87 17.55; H138 7.79 5.57 16.16; H139 7.18 7.23 16.17; H140 7.69 6.49 17.68; H141 5.13 6.08 15.11", "saddle 2": "Si82 3.34 2.57 12.78; O105 6.85 -0.81 14.35; O106 3.06 1.64 14.04; H109 4.14 -1.24 15.26; Si112 6.25 -0.02 15.69; C113 6.70 1.74 15.25; C117 7.24 -0.45 17.21; C121 4.33 -1.60 17.27; N122 4.91 -1.45 15.91; C123 5.39 -2.79 15.46; H124 3.99 -0.64 17.63; H125 5.10 -2.01 17.93; H126 3.49 -2.29 17.23; H127 5.60 -2.78 14.40; H128 4.62 -3.53 15.68; H129 6.31 -3.05 16.00; C130 4.80 2.06 18.25; C131 4.05 2.18 16.95; C132 2.56 2.34 17.17; O133 4.27 1.00 16.13; H134 4.46 1.20 18.83; H135 5.88 1.97 18.11; H136 4.62 2.95 18.86; H137 4.43 3.04 16.39; H138 2.04 2.40 16.22; H139 2.17 1.49 17.73; H140 2.36 3.25 17.74; H141 3.81 1.25 15.22", "the path's end": "Si82 3.33 2.70 12.73; O105 6.93 -1.12 14.17; O106 3.00 1.94 14.14; H109 2.02 -4.20 14.39; Si112 6.63 -0.88 15.76; C113 7.14 0.84 16.23; C117 7.48 -2.20 16.72; C121 0.71 -4.40 15.92; N122 2.04 -4.15 15.40; C123 3.03 -5.10 15.91; H124 0.00 -3.71 15.47; H125 0.70 -4.23 17.00; H126 0.35 -5.43 15.76; H127 4.00 -4.90 15.46; H128 2.76 -6.15 15.73; H129 3.12 -4.96 16.99; C130 3.80 -2.20 17.64; C131 4.33 -0.86 17.17; C132 3.23 0.18 17.01; O133 4.98 -1.04 15.89; H134 3.08 -2.58 16.92; H135 4.62 -2.92 17.74; H136 3.31 -2.09 18.61; H137 5.08 -0.48 17.88; H138 3.64 1.12 16.65; H139 2.49 -0.19 16.30; H140 2.74 0.35 17.96; H141 3.24 1.00 14.18"}, "notes_on_the_results": {"doubts": ["The path's start lies 0.89 eV above the adsorbed complex. No path up to it was converged, so a higher saddle may lie there. Or a much easier way may start from that complex."]}, "run_times": ["search for the lowest product with the learned potential PET-MAD and D3(BJ), 2 runs (139 to 141 atoms): 670 to 748 s each on 16 vCPUs (Intel Xeon).", "first guesses at the step's saddles with the learned potential PET-MAD and D3(BJ), 2 runs (139 to 141 atoms): 473 to 477 s each on 16 vCPUs (AMD EPYC).", "relaxations with a learned potential, and not DFT, 3 runs (129 to 141 atoms): 53 to 60 s each on one shared H100.", "checks of the proposed structures with the learned potential PET-MAD and D3(BJ), 3 runs (139 to 141 atoms): 62 to 350 s each on 8 vCPUs (AMD EPYC).", "r²SCAN+rVV10 relaxation in our DFT code, with the learned potential PET-MAD choosing the steps, 17 runs (112 to 141 atoms): 32 to 234 s each on 16 vCPUs (AMD EPYC, Intel Xeon, Intel Xeon 6975P-C).", "r²SCAN+rVV10 single point in our DFT code, with a search for lower electronic states, 23 runs (112 to 141 atoms): 43 to 304 s each on 16 vCPUs (AMD EPYC, Intel Xeon).", "r²SCAN+rVV10 relaxation of a molecule in our DFT code, with the learned potential PET-MAD choosing the steps, 4 runs (10 to 27 atoms): 20 to 66 s each on 8 vCPUs (AMD EPYC, Intel Xeon).", "r²SCAN+rVV10 single point of a molecule in our DFT code, with a search for lower electronic states, 4 runs (10 to 27 atoms): 22 to 46 s each on 8 vCPUs (AMD EPYC, Intel Xeon).", "search for the step's paths with the learned potential PET-MAD and D3(BJ) (141 atoms): 6,015 s on 16 vCPUs (AMD EPYC).", "searches for saddles and their ends with a learned potential, and not DFT, 3 runs (141 atoms): 10 to 322 s each on one shared H100.", "turning groups about their bonds, with no energies: 3 s on 4 vCPUs (AMD EPYC).", "r²SCAN+rVV10 search for saddles and their ends in our DFT code, with the learned potential PET-MAD choosing the steps (141 atoms): 4,866 s on 16 vCPUs (Intel Xeon).", "rev-vdW-DF2 single point in our DFT code, with a search for lower electronic states, 2 runs (129 to 131 atoms): 44 s each on 16 vCPUs (AMD EPYC).", "RPBE single point in our DFT code, with a search for lower electronic states, 2 runs (129 to 131 atoms): 43 to 86 s each on 16 vCPUs (AMD EPYC, Intel Xeon).", "HSE06-D3(BJ) single point in our DFT code, with a search for lower electronic states, 2 runs (129 to 131 atoms): 296 to 487 s each on 16 vCPUs (Intel Xeon).", "ωB97M-V single point in our DFT code, with a search for lower electronic states, 2 runs (129 to 131 atoms): 1,049 to 2,287 s each on 16 vCPUs (Intel Xeon).", "rev-vdW-DF2 single point of a molecule in our DFT code, with a search for lower electronic states, 2 runs (10 to 12 atoms): 27 to 51 s each on 8 vCPUs (AMD EPYC, Intel Xeon).", "RPBE single point of a molecule in our DFT code, with a search for lower electronic states, 2 runs (10 to 12 atoms): 12 to 33 s each on 8 vCPUs (AMD EPYC, Intel Xeon).", "HSE06-D3(BJ) single point of a molecule in our DFT code, with a search for lower electronic states, 2 runs (10 to 12 atoms): 24 to 40 s each on 8 vCPUs (AMD EPYC, Intel Xeon).", "ωB97M-V single point of a molecule in our DFT code, with a search for lower electronic states, 2 runs (10 to 12 atoms): 82 to 139 s each on 8 vCPUs (AMD EPYC, Intel Xeon).", "rev-vdW-DF2 single points on 5 structures in our DFT code, with a search for lower electronic states (141 atoms): 377 s on 16 vCPUs (Intel Xeon).", "RPBE single points on 5 structures in our DFT code, with a search for lower electronic states (141 atoms): 229 s on 16 vCPUs (AMD EPYC).", "HSE06-D3(BJ) single points on 5 structures in our DFT code, with a search for lower electronic states (141 atoms): 1,589 s on 16 vCPUs (Intel Xeon).", "ωB97M-V single points on 5 structures in our DFT code, with a search for lower electronic states (141 atoms): 4,802 s on 16 vCPUs (Intel Xeon).", "r²SCAN+rVV10 force constants by finite differences in our DFT code, 6 runs (129 to 141 atoms): 587 to 3,199 s each on 16 vCPUs (AMD EPYC, Intel Xeon).", "r²SCAN+rVV10 force constants by finite differences in our DFT code, 2 runs (10 to 12 atoms): 63 to 199 s each on 8 vCPUs (AMD EPYC, Intel Xeon).", "single points of a molecule or a capped cluster in HSE06-D3(BJ), ωB97M-V, r²SCAN+rVV10, in a triple-zeta basis, in our DFT code, 8 runs (10 to 38 atoms): 5 to 43 s each on 8 vCPUs (AMD EPYC, Intel Xeon).", "CCSD(T) of a molecule or a capped cluster in a triple-zeta basis, with MP2 in a quadruple-zeta one, in our DFT code (26 atoms): 194 s on 16 vCPUs (AMD EPYC).", "CCSD(T) of a molecule or a capped cluster in a triple-zeta basis, with MP2 in a quadruple-zeta one, in our DFT code, 2 runs (10 to 12 atoms): 11 to 32 s each on 8 vCPUs (AMD EPYC, Intel Xeon).", "CCSD(T) of a molecule or a capped cluster in a triple-zeta basis, with MP2 in a quadruple-zeta one, in our DFT code, 5 runs (28 to 38 atoms): 133 to 807 s each on 32 vCPUs (AMD EPYC, AMD EPYC 9755)."]}